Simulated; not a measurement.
{"material": "amorphous Sn₇₉Ga₂₁ oxide", "nominal_atomic_percent": {"Ga": 7.25, "O": 65.46, "Sn": 27.29}, "how_its_cells_were_made": "The learned potential PET-MAD-S 1.6 cooled 6 melts of about 100 atoms (starting temperature 3200 to 3500 K) at 71 to 78 K/ps, with its pressure corrected to DFT's, to 45% of their starting temperature, and then to 300 K in a few ps. VASP, in r²SCAN+rVV10 without spin, then relaxed each glass's atoms and volume at 0 K. Springs kept the hot anions from pairing. So fast a quench leaves more disorder than a real glass has, and the composition may really crystallise or unmix.", "cell": "Number 6 of 6. One cell's values scatter about the glass's.", "atoms_in_the_cell": {"Ga": 8, "O": 68, "Sn": 28}, "structure": {"method": "A learned potential's quench, last relaxed in r²SCAN+rVV10 by our DFT code.", "cubic_cell_side_angstrom": 10.828, "positions_angstrom": {"Ga": [[2.61, 3.87, 1.01], [4.63, 8.16, 10.11], [2.97, 10.06, 7.84], [1.91, 2.54, 3.43], [8.53, 4.65, 6.74], [2.98, 10.4, 2.9], [6.2, 10.73, 1.62], [1.99, 2.63, 9.02]], "O": [[5.76, 8.43, 8.42], [7.25, 2.53, 2.82], [10.68, 10.64, 0.23], [4.64, 10.54, 7.01], [5.44, 5.1, 7.48], [6.72, 8.37, 5.52], [9.45, 8.76, 7.34], [5.47, 1.26, 4.91], [4.68, 6.64, 5.74], [1.34, 7.97, 0.16], [3.85, 9.38, 4.42], [1.83, 0.74, 3.81], [2.06, 4.53, 8.82], [9.4, 7.38, 0.32], [3.75, 6.7, 9.43], [3.37, 9.39, 9.53], [2.76, 0.89, 9.09], [8.75, 6.08, 3.17], [3.24, 6.66, 3.44], [5.66, 1.92, 1.02], [0.16, 10.27, 5.62], [8.35, 3.68, 4.93], [3.11, 5.65, 1.06], [0.99, 7.67, 5.21], [9.4, 8.33, 4.7], [0.47, 6.32, 2.65], [9.86, 4.19, 8.05], [3.93, 8.14, 1.32], [7.86, 8.9, 9.79], [5.48, 10.17, 10.72], [6.05, 7.17, 0.24], [2.71, 0.11, 0.95], [10.13, 0.98, 2.52], [0.25, 2.75, 4.47], [4.62, 0.45, 2.62], [3.06, 2.86, 5.06], [3.28, 2.9, 10.45], [6.01, 4.62, 2.12], [5.68, 1.38, 9.08], [1.0, 9.86, 8.48], [6.27, 6.85, 3.27], [1.22, 2.83, 1.67], [10.21, 5.39, 5.91], [0.25, 2.21, 9.74], [0.7, 5.15, 0.19], [7.48, 5.88, 5.73], [6.01, 4.2, 10.24], [2.6, 8.44, 6.96], [7.04, 10.62, 6.74], [9.53, 3.57, 2.02], [7.61, 3.16, 7.66], [7.77, 6.25, 8.21], [1.36, 2.83, 7.21], [2.36, 0.43, 6.48], [8.66, 2.44, 10.62], [0.67, 6.7, 8.21], [8.54, 0.4, 8.71], [3.47, 3.23, 2.57], [1.42, 9.19, 2.81], [2.31, 5.48, 6.0], [8.23, 5.13, 0.33], [6.58, 9.79, 3.3], [4.18, 3.0, 7.43], [9.26, 8.98, 2.39], [5.42, 3.98, 4.6], [8.88, 0.39, 4.6], [9.88, 1.54, 6.87], [7.87, 0.12, 0.99]], "Sn": [[9.27, 2.32, 8.66], [7.75, 6.82, 10.07], [10.48, 10.07, 3.63], [9.01, 10.56, 6.63], [5.84, 3.4, 8.51], [1.91, 6.28, 9.81], [3.05, 7.62, 5.2], [4.94, 6.4, 1.8], [0.8, 1.43, 5.88], [9.12, 2.29, 3.75], [4.2, 1.05, 10.58], [4.08, 4.62, 6.01], [6.65, 10.35, 8.81], [7.17, 3.39, 0.81], [0.54, 8.43, 7.13], [7.7, 8.19, 3.66], [9.06, 9.49, 0.44], [2.09, 7.42, 1.97], [5.68, 10.05, 5.2], [1.63, 9.94, 10.38], [10.42, 1.99, 0.81], [3.98, 1.47, 6.22], [10.35, 6.6, 4.4], [5.19, 2.4, 3.15], [7.07, 4.98, 3.96], [9.92, 5.55, 1.31], [0.82, 4.83, 7.24], [6.26, 6.97, 7.02]]}}, "density": {"method": "The volume that VASP's r²SCAN+rVV10 gave after the learned potential's quench.", "known_error": "It was 4% from the measured density (root mean square) in 45 oxide glasses and dense films.", "g_per_cm3": 6.5}, "thermal_conductivity": {"method": "Calculated by the harmonic theory of Allen and Feldman, in r²SCAN+rVV10 without spin, by our plane-wave PAW DFT code. That relaxed the cell's atoms again at its volume, to 0.003 eV/Å, and found its force constants by perturbation theory, at 500 eV and Γ. They were interpolated to 4×4×4 wavevectors, with the long-ranged forces of the Born charges. A mode's diffusivity sums its couplings to the others by the heat flux, and we gave that sum's delta function a Gaussian's standard deviation of 1.1 meV, which is four spacings of the lower half of the modes. The modes have Bose–Einstein statistics, and the structure is frozen at every temperature. Anharmonicity, the long free paths of sound waves, any electrons' heat and a film's interfaces are left out.", "known_error": "It usually reads low, and it failed its check on films. For about 55 bulk oxide glasses at room temperature, it gave a median 0.8 of the measured value, and 0.65 to 1.1 for eight in ten. About a quarter of those were measured as diffusivities, which we multiplied by our own heat capacities. For 19 oxide and nitride films the median was 0.8 too, but that range was 0.5 to 1.6, and it predicted the changes between one laboratory's films no better than assuming none. In–Zn and In–Ga–Zn oxides read 0.45 to 0.75, and no oxide of Hf or Zr could be checked. Other temperatures are nearly unchecked, and the cold values can be much lower still, as Si₃N₄'s was at 100 K.", "at_300_k_w_per_m_k": 0.87, "along_x_y_and_z_at_300_k_w_per_m_k": [0.913, 0.81, 0.887], "by_temperature_w_per_m_k": {"100 K": 0.457, "150 K": 0.619, "200 K": 0.733, "250 K": 0.814, "300 K": 0.87, "400 K": 0.94, "500 K": 0.978, "600 K": 1.0}}, "dielectric_response": {"method": "Perturbation theory in r²SCAN+rVV10 by our DFT code, on a shifted 2×2×2 mesh, with the ions' part from the harmonic modes at Γ. One soft mode can dominate that part in a cell.", "known_error": "These weren't themselves checked against measurements. In 356 oxide cells both constants were a median 2% above those of a method in VASP, whose static constant erred by about 25% against measured oxides. That one was 1.6 to 1.8 times too high for five of nine films with much La or Zr, and only 0.4 to 0.6 of the four highest measured constants, those of Nb₂O₅, SrTa₂O₆, LaLuO₃ and a bismuth borate.", "electronic_dielectric_constant": 4.36, "static_dielectric_constant": 17.0, "mean_born_charges_e": {"Ga": 3.21, "O": -2.09, "Sn": 4.15}}, "run_times": ["r²SCAN+rVV10 relaxation, perturbation theory with a field and Allen–Feldman sums in our DFT code (104 atoms): 661 s on 16 vCPUs (AMD EPYC)."]}